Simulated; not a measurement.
{"formula": "KCaLaH6", "space_group": "P-6", "property": "spin–orbit splittings at the band edges", "method": {"name": "r²SCAN with spin–orbit coupling", "program": "dft", "known_error": "In our tests on 11 semiconductors with no atom heavier than tellurium, r²SCAN's split-off energies were typically 5% under the measured ones (in Carrier and Wei, arXiv:cond-mat/0403409), while its gaps are usually too narrow, and its spin splittings have had only one test against measurement (Sakano et al., arXiv:1205.3005)."}, "notes": ["The bands, and so the gap, were made self-consistent with spin–orbit coupling, with no atom moved.", "Coordinates of k are in the reciprocal axes of the conventional cell.", "The remaining notes are on the crystal's structure and ground state.", "The gap in r²SCAN is typically 20 to 30% too narrow, by our tests."], "structure": {"cell": {"a": 6.198, "c": 3.762}, "sites": [["K", "1a", 0, 0, 0], ["Ca", "1c", "1/3", "2/3", 0], ["La", "1f", "2/3", "1/3", 0.5], ["H", "3j", 0.4477, 0.0817, 0], ["H", "3k", 0.0849, 0.7046, 0.5]], "relaxed_in": "r²SCAN", "starting_structure": "a calculated one, made by putting other elements into a structure from the Materials Project or the Crystallography Open Database and relaxing it with the learned potential PET-OMat"}, "values": {"r²SCAN_gap_without_the_coupling_eV": 3.51, "r²SCAN_gap_with_the_coupling_eV": 3.48, "valence_top_at": "K", "conduction_bottom_at": "near k = (0.33, 0.33, 0.29)", "valence_spin_splitting_meV": 47, "conduction_spin_splitting_meV": 25}, "ground_state": {"method": "r²SCAN", "program": "dft", "energy_above_hull_meV_per_atom": 17, "magnetic_order": "none"}, "notes_on_the_results": {"notes": ["Without the coupling, neither edge is a threefold level that lies clear of the other bands, so no split-off energy is given.", "Spins at the valence edge: the band's two branches lie 47 meV apart, with their spins along [0 0 1]. The edge is a valley away from the k-points at which time reversal makes them meet, so it has no linear coefficient. Of such points the band comes nearest to the edge at M, 78 meV lower, near which its branches part by 2αk, with α of 0.14 eV Å roughly along [1 3 0] and next to nothing across it.", "Spins at the conduction edge: the band's two branches lie 25 meV apart, with their spins along [0 0 1]. The edge is a valley away from the k-points at which time reversal makes them meet, so it has no linear coefficient."]}, "run_times": {"this_property": ["r²SCAN+SOC single point with band energies (9 atoms, 96 k-points, with a search for the band edges over many further k-points): 7 s on 16 vCPUs (Intel Xeon)."]}}